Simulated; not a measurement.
{"formula": "Y3Cu", "space_group": "Immm", "property": "optical response and colour of a metal", "method": {"name": "r²SCAN", "program": "dft", "known_error": "In our tests on 21 metals, its reflectance near 633 nm missed the measured one by 4 percentage points in the median, but by 19 to 28 in copper, TiN and AuAl₂, and in an earlier test by 38 in VN."}, "notes": ["The spectrum is that of independent particles, without local fields or spin–orbit coupling. The free electrons' damping isn't calculated, but taken as 0.1 eV. The transitions between bands are smeared by 0.1 eV, and their lifetimes, which would smooth peaks and dips, are left out.", "A reflectance is a flat surface's at normal incidence, and the colour is that of its mirror reflection in daylight. They and ε are means over polarisations. The film is free-standing and has that mean ε, and the sunlight is AM1.5G. The sphere is far smaller than the wavelength, and a value for a range is a mean over photon energy.", "r²SCAN puts the filled d bands of Cu too high, so any transitions from them begin too low, in a true metal by some tenths of an eV.", "The lowest plasmon is taken as the first energy at which ε₁ rises through zero with an ε₂ under 2, or under 5 if that zero is sharp. The strongest peak of energy loss can lie far higher. Over 8 eV ε₁ often grazes zero, so the plasmon can be many eV wide, and another zero could have counted. Its energy hasn't been tested against measurement."], "structure": {"cell": {"a": 3.637, "b": 5.285, "c": 11.248}, "sites": [["Y", "2a", 0, 0, 0], ["Y", "4j", 0.5, 0, 0.3006], ["Cu", "2c", 0.5, 0.5, 0]], "relaxed_in": "r²SCAN", "starting_structure": "a calculated one from the Alexandria database"}, "values": {"unscreened_plasma_energy_of_free_electrons_eV": 3.1, "least_unscreened_plasma_energy_over_polarisations_eV": 2.49, "polarisation_of_plasmon_and_onset": "along a", "lowest_plasmon_eV": 11.93, "interband_onset_eV": null, "reflectance_percent": {"450 nm": 50, "550 nm": 48, "633 nm": 49, "650 nm": 50}, "permittivity_at_633_nm": {"ε1": -0.85, "ε2": 14}, "interband_ε2": {"0.5 eV": 72, "0.75 eV": 50, "1 eV": 25, "1.25 eV": 15, "1.5 eV": 13, "2 eV": 14, "3 eV": 9.8, "5 eV": 5.5}, "plasmonic_quality_−ε1/ε2_at_633_nm": 0.06, "colour_CIELAB": {"L*": 75, "a*": 0, "b*": -2, "C*": 2}, "sunlight_absorbed_by_an_opaque_piece_percent": 44, "daylight_through_a_10_nm_film_percent": 31, "width_of_hyperbolic_range_eV": 0.0, "absorption_of_a_small_sphere_in_water_um2_per_um3": {"400 to 700 nm": 21, "700 to 1350 nm": 8.4}, "mean_interband_ε2_from_800_to_2500_nm": 32}, "ground_state": {"method": "r²SCAN", "program": "dft", "energy_above_hull_meV_per_atom": 81, "magnetic_order": "none"}, "notes_on_the_results": {"notes": ["The free electrons' plasma energy is 3.10 eV (3.5 along a, 3.3 along b and 2.5 along c). The plasmon is given for light polarised along a, where the crystal conducts best. That polarisation's ε₁ first rises through zero at 1.57 eV, but with an ε₂ of 11 that is too damped to count as a plasmon. The lowest zero that is sharp, or has little loss, is the plasmon at 11.93 eV.", "For light polarised along a, the ε₂ of the transitions between bands is already over 1 at 0.3 eV, the lowest energy that is looked at, so no onset is given. A clear window, in which it stays under 1 just above the plasmon, is looked for only where the plasmon lies under 5 eV.", "At 633 nm, depending on the polarisation, it reflects 49% along a, 52% along b and 47% along c, a contrast of 5 points.", "The absorption of a small sphere of it in water has no strong, clear peak between 0.5 and 5 eV, but rises to 93 μm² per μm³ by 5 eV. The sphere's plasmon needs ε₁ near −3.5 and a small ε₂.", "From 4.25 eV to 4.88 eV, ε₁ is negative for one polarisation and positive for another, and that is the widest of several such stretches. But to count as hyperbolic it has to be larger in size than ε₂ in both, and no such range is 0.05 eV wide. Within that stretch it comes nearest at 4.56 eV, where ε is −3.0 + 5.9i along a, −3.0 + 5.3i along b and 1.7 + 5.6i along c.", "The remaining notes are on the crystal's structure and ground state.", "Another structure of this formula, one from Alexandria in space group Pnma, lies 69 meV per atom below the crystal."]}, "run_times": {"this_property": ["r²SCAN single point with independent-particle optics (4 atoms, 540 k-points, 270-point k-mesh for the optics, 73 bands, k·p interpolation between the k-points): 58 s on 4 vCPUs (Intel Xeon)."]}}